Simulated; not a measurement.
{"formula": "MgGa6Sn2", "space_group": "C2/m", "property": "Mössbauer parameters", "of": {"nucleus": "119Sn"}, "method": {"name": "r²SCAN", "program": "dft", "known_error": "In our tests its isomer shifts missed 27 measured ones by 0.12 mm/s on average, and its splittings were typically a quarter off, and too large for tin(II)."}, "notes": ["The parameters are for atoms at rest. Velocities are for the γ ray of 23.87 keV. The splitting has the sign of eQVzz, for the excited level's tabulated quadrupole moment Q of −132 mb (Stone, IAEA, INDC(NDS)-0833, 2021).", "The isomer shift is against CaSnO₃ or SnO₂, from the density at the nucleus by a straight line that is fitted to the measured shifts of 27 sites. How well it ranks similar crystals hasn't been tested.", "Spin–orbit coupling is left out, which can move the gradients at and beside Sn. In our tests it moved some heavy elements' by next to nothing, and Bi's in Bi₂Se₃ by over half.", "The remaining notes are on the crystal's structure and ground state.", "r²SCAN puts grey tin, the reference for Sn, about 0.1 eV per atom too far below white tin, the metal (against the real difference in Mehl et al., arXiv:2010.07168). So a metal's formation energy can be about 0.1 eV too high for each Sn atom, as our fit to measured intermetallics also finds, with a wide scatter. That changes its energy above the hull only where elemental Sn is a competing phase."], "caution": "The crystal's structure or ground state is in some doubt; see the notes after the results.", "structure": {"cell": {"a": 11.883, "b": 3.955, "c": 8.862, "beta": 118.09}, "sites": [["Mg", "2a", 0, 0, 0], ["Ga", "4i", 0.0365, 0, 0.7008], ["Ga", "4i", 0.334, 0, 0.0535], ["Ga", "4i", 0.3654, 0, 0.4098], ["Sn", "4i", 0.3378, 0, 0.7143]], "relaxed_in": "r²SCAN", "starting_structure": "a calculated one from the Alexandria database"}, "values": {"sites": {"Sn": {"isomer_shift_mm_per_s": 2.52, "quadrupole_splitting_mm_per_s": 0.48, "Vzz_1e21_V_per_m2": -5.36, "asymmetry": 0.69, "Vzz_axis": "at 27° to its shortest bond (to Ga)"}}}, "ground_state": {"method": "r²SCAN", "program": "dft", "energy_above_hull_meV_per_atom": 139, "magnetic_order": "none"}, "notes_on_the_results": {"notes": ["By Löwdin's projections, Sn's valence shell holds 1.48 s and 2.49 p electrons, of which the p orbital along the axis of Vzz holds 0.89 electrons, and the two across it 0.80 each on average. These counts move charge from anions to cations, so they compare only between sites with like neighbours, and to about 0.03 electron. In our tests an imbalance of under 0.2 electron followed the gradient poorly. In a few test crystals an s electron was worth about +3.6 mm/s of shift, and a p electron −0.4.", "The remaining notes are on the crystal's structure and ground state.", "Started from a learned potential's guess instead, DFT relaxes the crystal into another form, with space group C2/m and 20.76 Å³ per atom, which is 5 meV per atom lower."]}, "run_times": {"this_property": ["r²SCAN single point with electric field gradients, 2 runs (9 atoms): 35 s (1,080 k-points) and 76 s (2,304 k-points) on 16 vCPUs (Intel Xeon).", "r²SCAN single point (9 atoms, 525 k-points): 23 s on 16 vCPUs (Intel Xeon).", "Together these used 36 vCPU-minutes."]}}